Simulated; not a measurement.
{"formula": "Ti3GeC2", "space_group": "P6_3/mmc", "property": "the optical frequencies, with the atoms that move in each", "method": {"name": "lattice dynamics at Γ, starting from the crystal as relaxed in revPBE+D3", "program": "our DFT code", "run_in": "revPBE+D3", "as_run": ["Our DFT code calculated the vibrations at Γ by perturbation theory in revPBE+D3, for the relaxed crystal."], "in_general": "The harmonic frequencies at the zone centre of the primitive cell are calculated in the ground state's own method and magnetic order, for a metal or an insulator. They leave out the longitudinal shift, anharmonicity and the rest of the zone, so they can't show that a crystal is stable. Against 15 or more crystals' measurements, r²SCAN's and HSE06's highest frequency was typically 2 or 3% off, more if soft. Our DFT code gives the force constants, or VASP the forces on displaced atoms, from which our own scripts take them. The scripts impose the crystal's symmetry and the acoustic sum rule, and find the modes."}, "notes": ["Our DFT code calculated the vibrations at Γ by perturbation theory in revPBE+D3, for the relaxed crystal."], "values": {"lowest_optical_vibration_at_Γ_in_cm⁻¹": 92, "highest_vibration_at_Γ_without_the_longitudinal_shift_in_cm⁻¹": 699}, "structure": {"cell": {"a": 3.043, "c": 17.588}, "sites": [["Ti", "2a", 0, 0, 0], ["Ti", "4f", "1/3", "2/3", 0.1335], ["Ge", "2b", 0, 0, 0.25], ["C", "4f", "1/3", "2/3", 0.5718]], "relaxed_in": "revPBE+D3", "starting_structure": "a calculated one from the Materials Project"}, "notes_on_the_results": {"notes": ["Optical vibrations at Γ in cm⁻¹, each with the element that has the largest share of its kinetic energy: 92 (×2, 86% Ti), 96 (×2, 87% Ge), 135 (×2, 69% Ge), 139 (86% Ti), 160 (71% Ge), 197 (×2, 93% Ti), 198 (×2, 80% Ti), 257 (65% Ge), 289 (94% Ti), 290 (×2, 99% Ti), 292 (×2, 100% Ti), 323 (68% Ti), 423 (99% Ti), 432 (93% Ti), 593 (85% C), 598 (84% C), 646 (×2, 93% C), 648 (×2, 93% C), 651 (×2, 86% C), 652 (×2, 86% C), 691 (94% C), 699 (94% C).", "Each element's frequency in cm⁻¹, if one of its atoms moved in every primitive cell, all in step, with the other atoms held, as a root mean square over sites and directions: Ti 296, Ge 160 and C 616. That leaves out the forces between an atom and its own copies, the nearest 3.0 Å away, so an atom that moved alone could be far faster. The root mean square of all the frequencies at Γ, with the three acoustic ones as zero, is 418 cm⁻¹."]}, "run_times": {"this_calculation": ["Our DFT code, revPBE+D3 DFPT Γ-point phonons with their ground state (12 atoms, 768 k-points): 1.8 min on 16 vCPUs (AMD EPYC)."]}}